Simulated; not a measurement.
{"formula": "C8H10N2O4", "space_group": "P-1", "property": "Bader charges", "method": {"name": "r²SCAN+rVV10, with Bader's analysis of the density", "program": "our DFT code", "known_error": "In our tests on over 100 crystals, our DFT code's and VASP's mean charges of an element differed by 0.01 e in the median, and by about 0.3 e at most, in perchlorates, where our DFT code's match a calculation with all the electrons."}, "notes": ["Sites are numbered by element in the order of the structure's list, and are given only where an element's atoms differ by 0.05 e or more.", "A Bader charge is not an oxidation state: in a salt it's usually smaller, and in an alloy it also counts how the atoms share the space.", "Our own script averages the atoms' charges, and gives any maximum of the density on a bond between two like atoms of a non-metal or metalloid to those atoms.", "The remaining notes are on the crystal's structure and ground state.", "In a crystal of molecules, the gap in r²SCAN+rVV10 was typically 35 to 45% narrower than by G₀W₀ in our tests."], "values": {"mean_charges_e": {"C": 0.6, "H": 0.28, "O": -1.24, "N": -1.34}, "charges_of_unlike_sites_e": {"C1": -0.02, "C2": 0.0, "C3": 0.55, "C4": -0.04, "C5": 1.56, "C6": 0.55, "C7": 0.55, "C8": 1.67, "H1": 0.51, "H2": 0.1, "H3": 0.11, "H4": 0.06, "H5": 0.11, "H6": 0.63, "H7": 0.51, "H8": 0.09, "H9": 0.63, "H10": 0.08, "O1": -1.19, "O2": -1.27, "O3": -1.25, "O4": -1.25}, "mean_basin_volumes_Å3": {"C": 8.3, "H": 4.2, "O": 16.3, "N": 14.9}}, "structure": {"cell": {"a": 3.639, "b": 10.482, "c": 10.792, "alpha": 84.45, "beta": 89.34, "gamma": 84.74}, "sites": [["C", "2i", 0.0591, 0.3472, 0.2634], ["C", "2i", 0.0691, 0.2136, 0.2748], ["C", "2i", 0.0771, 0.8482, 0.6192], ["C", "2i", 0.0974, 0.5866, 0.64], ["C", "2i", 0.2295, 0.4128, 0.15], ["C", "2i", 0.2304, 0.6565, 0.5363], ["C", "2i", 0.2878, 0.0999, 0.8754], ["C", "2i", 0.3694, 0.1718, 0.7513], ["H", "2i", 0.0348, 0.5981, 0.1881], ["H", "2i", 0.0807, 0.9519, 0.6086], ["H", "2i", 0.1172, 0.4826, 0.6441], ["H", "2i", 0.1487, 0.0153, 0.8572], ["H", "2i", 0.1901, 0.1591, 0.202], ["H", "2i", 0.2129, 0.2302, 0.9938], ["H", "2i", 0.3214, 0.5839, 0.0584], ["H", "2i", 0.3506, 0.6105, 0.4576], ["H", "2i", 0.3607, 0.8506, 0.4053], ["H", "2i", 0.4454, 0.9356, 0.0827], ["O", "2i", 0.0643, 0.1722, 0.9545], ["O", "2i", 0.2671, 0.285, 0.7216], ["O", "2i", 0.4102, 0.3459, 0.0768], ["O", "2i", 0.4324, 0.9022, 0.3207], ["N", "2i", 0.193, 0.5402, 0.1338], ["N", "2i", 0.2213, 0.7846, 0.526]], "relaxed_in": "r²SCAN+rVV10", "starting_structure": "a measured one from the Crystallography Open Database"}, "ground_state": {"method": "r²SCAN+rVV10", "program": "our DFT code", "energy_above_hull_meV_per_atom": 181, "magnetic_order": "none"}, "notes_on_the_results": {"notes": ["The remaining notes are on the crystal's structure and ground state.", "Another structure of this formula, in space group Pbca, made of separate C₄H₅O₂N molecules, lies 42 meV per atom below the crystal."]}, "run_times": {"this_property": ["Our DFT code, r²SCAN+rVV10 single point with Bader charges (48 atoms, 96 k-points): 20 s on 16 vCPUs (Intel Xeon)."]}}